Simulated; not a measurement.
{"formula": "CaSi2B2O8", "space_group": "Pnma", "property": "the electronic and static permittivities, Born charges and optical vibrations at Γ", "method": {"name": "the dielectric response, starting from the crystal as relaxed in BLYP", "program": "our DFT code", "run_in": "BLYP", "as_run": ["Our DFT code calculated the response to a field and the vibrations at Γ by perturbation theory in BLYP, for the relaxed crystal."], "by_quantity": ["birefringence: BLYP, of the electrons alone, at long wavelengths; in size", "refractive index: BLYP, of the electrons alone, at long wavelengths"], "in_general": "Perturbation theory gives the electronic permittivity and, except in most magnets, the Born charges. Where it can't take the ground state's functional, another stands in. Harmonic vibrations give the ions' part. Against measurements, r²SCAN's electronic permittivity was typically 5% off (HSE06's 2%), at worst 31% high or 66% low, and the top frequency 3%. Across 120 crystals, r²SCAN's static permittivity was typically 4% off below 20, and 21% above. Our DFT code gives the electrons' response and force constants. A repeat uses VASP. Our own scripts take slopes where runs give only forces or Berry phases, impose symmetry and sum rules, find the modes, and apply Gonze and Lee's formulas."}, "notes": ["Our DFT code calculated the response to a field and the vibrations at Γ by perturbation theory in BLYP, for the relaxed crystal."], "values": {"electronic_permittivity": 2.76, "static_permittivity": 8.0, "refractive_index": 1.663, "birefringence": 0.006, "lowest_optical_vibration_at_Γ_in_cm⁻¹": 98, "highest_vibration_at_Γ_without_the_longitudinal_shift_in_cm⁻¹": 1112, "highest_vibration_at_Γ_with_the_longitudinal_shift_in_cm⁻¹": 1158}, "structure": {"cell": {"a": 8.225, "b": 7.849, "c": 8.911}, "sites": [["Ca", "4c", 0.1098, 0.25, 0.0758], ["Si", "8d", 0.0563, 0.0552, 0.6923], ["B", "8d", 0.2379, 0.0794, 0.4177], ["O", "4c", 0.3107, 0.25, 0.4263], ["O", "4c", 0.4923, 0.25, 0.8329], ["O", "8d", 0.0981, 0.0761, 0.3131], ["O", "8d", 0.13, 0.04, 0.8635], ["O", "8d", 0.1924, 0.0031, 0.5661]], "relaxed_in": "BLYP", "starting_structure": "a measured one from the Crystallography Open Database"}, "notes_on_the_results": {"notes": ["Electronic permittivity ε∞, with the ions held: 2.75 along a, 2.77 along b and 2.77 along c, with a mean of 2.76. Well below the gap and above the vibrations, the mean gives a refractive index of 1.663, and the birefringence is 0.006.", "Born charges in e, as means over directions, with their range over an element's sites: Ca +2.52, Si +3.25, B +2.56, O −1.78 to −1.73.", "Static permittivity, with the ions free and the cell held: 7.75 along a, 8.53 along b and 7.61 along c, with a mean of 7.97. Of the 5.20 that the ions add to the mean, 0.96 comes from the vibration at 162 cm⁻¹ (kinetic energy 76% Ca and 15% O), 0.68 from that at 180 cm⁻¹ (73% Ca and 20% O) and 0.49 from that at 189 cm⁻¹ (72% Ca and 23% O). The lowest vibration that adds 0.1 or more is at 98 cm⁻¹ (71% O and 16% Si), and adds 0.25. The polar vibrations' mean frequency, weighted by what each adds and taken over inverse squares, is 198 cm⁻¹.", "Optical vibrations at Γ, without the longitudinal shift, run from 98 to 1112 cm⁻¹, and number 153. The lowest one's kinetic energy is 71% O and 16% Si, and the highest one's 52% O and 39% B. With the field that a long polar wave brings, the highest frequency in any direction is 1158 cm⁻¹, and that vibration's kinetic energy is 60% O, 22% Si and 18% B."]}, "run_times": {"this_calculation": ["Our DFT code, BLYP DFPT Γ-point phonons, permittivity and Born charges with their ground state (52 atoms, 3×3×3 k-mesh, further k-points of its own for the field's response): 91 s on 16 vCPUs (AMD EPYC)."]}}